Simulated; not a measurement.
{"formula": "SrPb5Br12", "space_group": "C2/m", "property": "relaxed structure and formation energy", "method": {"name": "r²SCAN+rVV10", "program": "dft", "known_error": "On layered crystals in our tests, it missed measured formation enthalpies by 0.08 eV per atom and volumes by 1.9% on average. Its competing phases and elements may have used any of our builds. Put on one zero, their energies agreed within 0.13 meV per atom in nine of ten, but about one magnetic run in fifty ended in another state."}, "notes": ["The values with spin–orbit coupling rest on a further run, with no atom moved. All the others leave it out. In our tests on four compounds of Pb, formation energies lay 0.12 eV per atom below measured enthalpies on average without the coupling, and 0.03 below with it.", "The hull is built from a list of measured and predicted phases of these elements, in the same method. Most of those were relaxed by a learned potential and then loosely by DFT, which in a few left the potential's cell as it was.", "Without spin–orbit coupling, which lowers free atoms of Tl, Pb, Bi and Po, the cohesive energy is too high.", "A label such as Pb1 counts that element's sites, in the structure's order.", "The formation energy is relative to fcc Sr (ferromagnetic in r²SCAN+rVV10, unlike the real metal; the moments lower that metal by about 8 meV per Sr atom), fcc Pb and solid Br₂.", "Our list of phases has no other structure of this formula, so none was compared.", "Without spin–orbit coupling, the gap in r²SCAN+rVV10 of a halide of Tl or Pb is typically about 10% too narrow.", "With spin–orbit coupling a gap in r²SCAN+rVV10 is usually too narrow, so it needn't be nearer the real one than the gap without."], "caution": "Some of these results are doubtful; see the notes after them.", "structure": {"cell": {"a": 7.703, "b": 13.342, "c": 12.635, "beta": 101.73}, "sites": [["Sr", "2a", 0, 0, 0], ["Pb", "2d", 0, 0.5, 0.5], ["Pb", "4g", 0, 0.3333, 0], ["Pb", "4h", 0, 0.1669, 0.5], ["Br", "4i", 0.1224, 0, 0.3672], ["Br", "4i", 0.2902, 0, 0.8686], ["Br", "8j", 0.2108, 0.1671, 0.1314], ["Br", "8j", 0.1225, 0.3333, 0.3675]], "relaxed_in": "r²SCAN+rVV10", "before_relaxation": {"source": "a calculated one from the Alexandria database", "space_group": "C2/m", "cell": {"a": 7.792, "b": 13.577, "c": 13.895, "beta": 90.05}, "sites": [["Sr", "2a", 0, 0, 0], ["Pb", "2d", 0, 0.5, 0.5], ["Pb", "4g", 0, 0.3333, 0], ["Pb", "4h", 0, 0.1667, 0.5], ["Br", "4i", 0.1655, 0, 0.3814], ["Br", "4i", 0.3343, 0, 0.8825], ["Br", "8j", 0.1663, 0.1668, 0.1176], ["Br", "8j", 0.1658, 0.3333, 0.3815]]}}, "values": {"formation_energy_eV_per_atom": -1.241, "energy_above_hull_meV_per_atom": 42, "cohesive_energy_eV_per_atom": 3.2, "band_gap_eV": 2.91, "density_g_per_cm3": 5.44, "volume_Å3_per_atom": 35.32, "magnetic_order": "none", "formation_energy_with_spin_orbit_eV_per_atom": -1.161, "band_gap_with_spin_orbit_eV": 2.36, "dimensions_of_bonding": 2, "is_polar": false, "nearest_neighbours_Å": {"Pb–Br": 3.04, "Sr–Br": 3.04}, "neighbours": {"Sr": "6 Br at 3.04 Å [SrBr₆ octahedron, angles 86 to 94°]", "Pb1, Pb2 and Pb3": "6 Br at 3.04 to 3.05 Å [PbBr₆ octahedron, angles 86 to 94°]", "Br1 and Br4": "3 Pb at 3.04 to 3.05 Å", "Br2 and Br3": "2 Pb at 3.04 Å and 1 Sr at 3.04 Å"}, "lowest_mixture_of_other_formulas": [{"formula": "PbBr2", "space_group": "Pnma", "share_of_atoms": 0.833, "formation_energy_eV_per_atom": -1.055, "structure_is_from": "the Materials Project"}, {"formula": "SrBr2", "space_group": "P4/n", "share_of_atoms": 0.167, "formation_energy_eV_per_atom": -2.424, "structure_is_from": "the Materials Project"}], "energy_above_that_mixture_meV_per_atom": 42}, "notes_on_the_results": {"notes": ["DFT reaches this structure both by itself and after a learned potential has taken the relaxation's first steps. No distortion of lower symmetry was looked for, except any that an order of spins or orbitals brings, so the crystal may be unstable against one.", "Through its 6 Br, Sr shares edges with 6 Pb. Through their 6 Br, Pb1 and Pb3 each share edges with 6 Pb. Through its 6 Br, Pb2 shares edges with 3 Sr and 3 Pb.", "The strongest bonds, judged by their lengths, form layers, and the shortest contact between those is Br–Br at 3.89 Å.", "No moments survive from a start with parallel spins.", "Whether the band gap is direct is left open, since the calculated cell is nearly 3 copies of a smaller one, whose bands it folds together."]}, "run_times": {"relaxation_and_ground_state": ["The learned potential PET-MAD, first guess at the structure, which DFT may not use (18 atoms): 10 s on 4 vCPUs (AMD EPYC).", "r²SCAN+rVV10 single point, 2 runs (18 atoms, 18 k-points, spin-polarised): 11 to 13 s each on 16 vCPUs (Intel Xeon).", "r²SCAN+rVV10 single point (18 atoms, 12 k-points): 27 s on 4 vCPUs (Intel Xeon).", "r²SCAN+rVV10 relaxation, 4 runs (18 atoms): from 5 s (12 k-points, 2 steps) to 18 s (12 k-points, 7 steps) on 16 vCPUs (Intel Xeon), summing to 49 s.", "r²SCAN+rVV10 single point with band energies, 2 runs (18 atoms, 18 k-points): 17 s (bands at 24 k-points) and 30 s (bands at 62 k-points) on 16 vCPUs (Intel Xeon).", "r²SCAN+rVV10+SOC single point with band energies, 2 runs (18 atoms, 12 k-points): 31 s (bands at 11 k-points) and 41 s (with a search for the band edges over many further k-points) on 16 vCPUs (Intel Xeon).", "Together these used 54 vCPU-minutes."]}}